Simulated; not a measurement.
{"subject": "A step of wet etching: the Ge–Si bond of Ge(SiH₃)₂(OH)–SiH₃, attacked in water by HF₂⁻, with 3 further water molecules", "context": "The cluster is a free molecule that stands for one site of SiGe, with no lattice to hold it. The etchant is met in buffered and dilute HF. Clusters and etchants are crossed systematically, so this needn't be a workable etch, and one step's rate isn't a film's etch rate.", "cluster_smiles": "[OH][Ge:1]([SiH3])([SiH3])[SiH3:2]", "etchant_smiles": "[F-:3].F", "numbered_atoms": "1 is the centre, 2 leaves it, and 3 or an atom like it attacks. Protons on N, O, S and halogens are free to move, so the names are of the starting forms.", "total_charge": -1, "method": {"search": "A learned potential (OrbMol-v2), with a correction for the solvent that we fitted to DFT, searched at random for the complexes, intermediates and saddles, with protons passing directly or by way of the other molecules. It kept only paths on which the named etchant breaks the named bond, though a water may bind the centre too, and which leave the cluster's other bonds whole. So an attack by another of the molecules, on another bond or on a capping group may be faster. Most of that search ran on a quicker network that we taught to copy the potential, which then refined the lowest. All structures are closed shells, so no path by way of radicals, or of the solid's own electrons and holes, was searched.", "structures_and_vibrations": "B3LYP-D4 in PySCF, in a C-PCM continuum of water with SMD's radii (but at least 2 Å for metals), then converged the lowest candidates, followed each saddle downhill to both its ends by relaxations in short steps, and gave the vibrations, by differences of its forces. Its basis is def2-SVP on H to F, and def2-TZVP on heavier atoms without the main groups' f functions, with diffuse functions on N, chalcogens and halogens. Every structure, vibration and energy here is from DFT or beyond. ", "energies": "Final energies are single points by PySCF, in the def2-TZVPD basis with density fitting, in SMD's continuum of water at 25 °C, with SMD18's radii for Br and I and at least 2 Å for each metal. Elements past Kr have def2's scalar-relativistic core potentials, and there is no other relativity, no spin–orbit coupling and no counterpoise correction. The second continuum is C-PCM, with 1.2 times the van der Waals radii (1.32 Å for H, and at least 2.4 Å for metals) and no surface tensions. The values in a vacuum are on the same structures. There most ions with two or more negative charges don't bind their last electrons, which only the basis holds in. CCSD(T) is a composite estimate of its basis limit in a vacuum, with ωB97M-V's solvation energy added: Hartree–Fock in quadruple zeta, MP2's correlation extrapolated from triple and quadruple zeta (both by PySCF), and Psi4's DLPNO-CCSD(T) less its local MP2 in triple zeta, with its normal cut-offs, but for a tight one on pairs and looser ones on triples. The bases are jun-cc-pV(n+d)Z for H, B to F and Al to Cl, cc-pwCVnZ for the d block, and aug-cc-pwCVnZ less its highest diffuse shell for the heavier p block, with core potentials from Cu on. The d block's outer cores and the heavier p block's d shells are correlated, and other cores are frozen. On 14 small reactions of ours, the local approximation was 0.014 eV (0.6% of their mean size) from canonical CCSD(T) on average, and at most 0.04 eV (3%), and bound every complex a little too weakly.", "charges_and_bond_orders": "Charges, Wiberg's bond orders (both in intrinsic atomic orbitals) and frontier levels are ωB97M-V's in SMD. Atoms are numbered by their lines in that point's own structure, and angles are in degrees.", "free_energies": "A free energy adds to each method's energy the zero-point and thermal terms of a rigid rotor and harmonic oscillator, with Grimme's free-rotor entropy for soft modes, at 1 mol/L. Each state is the lowest arrangement that was found for it, with no symmetry number or entropy of conformers, so values are for one bond. Changes of conformer and of hydrogen bonds, the moves of protons away from an intermediate's centre or within the reactants' and products' complexes, and a metal's uptake of water are all taken to be fast.", "barriers_and_rates": "The barrier is the largest rise in free energy along the path, from the separate reactants, their complex, or any intermediate that is reached before that rise's top. B3LYP-D4, with estimated thermal terms, judges which minima off the path are so reached. But where such a minimum seemed deep enough to raise the barrier, and its way in lay within about 30 kJ/mol of that top, ωB97M-V at 25 °C settles it for all methods. Every method's barrier is along the path that is lowest by ωB97M-V, which needn't be its own lowest. Rates are Eyring's, with no tunnelling or recrossing. The continuum is that of pure water at 25 °C at every temperature, which is a rough stand-in for a hot or concentrated bath, and its own entropy is counted in the energy. Bringing molecules together costs a gas's entropy here, so a barrier from the separate reactants probably grows too fast with temperature, by roughly 15 kJ/mol in 100 K, and these rates give no reliable activation energy."}, "known_errors": "These calculations missed their check against measurements, in every method. On 31 measured rates of molecules in water, ωB97M-V's barriers are 13 kJ/mol (17%) off on average, which is over a hundredfold in rate. It orders 49 of 53 clearly different pairs of molecules' rates rightly, but its differences are about as far off as the measured ones are large. Against 19 etch rates of Si, Ge and their compounds, each taken as one site's barrier, it's 27 kJ/mol (30%) off, and orders only 16 of 21 clear pairs rightly, so it doesn't predict selectivities. Its 22 activation energies are 30 kJ/mol (51%) too low on average. No molecule tested an oxidation, fluoride's attack on Si, or any bond of Si or Ge but Si–O, and nothing tested HfO₂, ZrO₂, a low-k film or any III–V compound but AlN. For bonds of Ge, ωB97M-V rightly makes SiGe slower than Si in TMAH, but with a barrier 40 kJ/mol (46%) too high. That of Ge in H₂O₂ is 57 (83%) too high, which wrongly makes it slower than Si there, though it really etches far faster. In our own tests, three new searches in place of the one, with an earlier and less thorough way of following them up, moved 102 barriers by 4 kJ/mol (6%) on average, 13 of them by over 10, and by at most 26. Converging and vibrating the structures again in a triple-zeta basis on every atom moved 21 smaller cases' barriers by 1.2 kJ/mol (1.4%) on average, and by at most 4. The forces leave out the grid's response. Adding it, on a finer grid, moved 34 structures' free energies by 0.3 kJ/mol on average (0.4% of a typical barrier), and by at most 3.", "separate_reactants": {"about": "The zero of every level is the cluster alone at 1 mol/L, and the etchant together with its waters at 1 mol/L, each in the continuum. The etchant's waters are arranged as in a further search, for forms with fewer hydrogen bonds, whose softer vibrations lower the free energy. ", "cluster": {"centre": "Ge2", "centre's_charge": 0.33, "centre's_neighbours": [{"atoms": "Ge2–Si5", "group": "SiH₃, which leaves", "length_ang": 2.404, "bond_order": 0.96, "charge": 0.42}, {"atoms": "Ge2–O1", "group": "OH", "length_ang": 1.852, "bond_order": 0.73, "charge": -0.89, "hydrogen_bonds_accepted": 0, "angle_from_the_leaving_atom": 107}, {"atoms": "Ge2–Si3", "group": "SiH₃", "length_ang": 2.396, "bond_order": 0.97, "charge": 0.44, "angle_from_the_leaving_atom": 113}, {"atoms": "Ge2–Si4", "group": "SiH₃", "length_ang": 2.404, "bond_order": 0.96, "charge": 0.42, "angle_from_the_leaving_atom": 113}], "highest_filled_eV": -9.252, "lowest_empty_eV": 0.746}, "etchant_with_its_waters": {"molecules": "HF₂⁻ + 3 H₂O", "highest_filled_eV": -11.33, "imaginary_modes_counted_as_real_per_cm": ["52i"]}}, "mechanism": "direct: no adduct of the new group was found to lie on the path", "lowest_path_found": [{"point": "the reactants' complex", "molecules": "GeSi₃H₁₀O + HF₂⁻ + 3 H₂O", "free_energy_at_25_C_kJ_per_mol": {"ωB97M-V": 30.0, "PBE0-D3(BJ)": 25.7, "r²SCAN-D4": 21.4, "LC-ωPBE-D3(BJ)": 32.4, "ωB97M-V in C-PCM": 26.2}, "energy_without_thermal_terms_by_ωB97M-V_kJ_per_mol": -38.9, "centre": "Ge2", "centre's_charge": 0.31, "centre's_neighbours": [{"atoms": "Ge2–Si5", "group": "SiH₃, which leaves", "length_ang": 2.402, "bond_order": 0.96, "charge": 0.42}, {"atoms": "Ge2–O1", "group": "OH", "length_ang": 1.847, "bond_order": 0.72, "charge": -0.82, "hydrogen_bonds_accepted": 2, "angle_from_the_leaving_atom": 106}, {"atoms": "Ge2–Si3", "group": "SiH₃", "length_ang": 2.396, "bond_order": 0.97, "charge": 0.44, "angle_from_the_leaving_atom": 114}, {"atoms": "Ge2–Si4", "group": "SiH₃", "length_ang": 2.402, "bond_order": 0.96, "charge": 0.43, "angle_from_the_leaving_atom": 113}]}, {"point": "saddle 1", "what": "Between the two ends of its descents, Ge2–F6 forms, Ge2–Si5 breaks, H21 moves from F7 to O10 and H27 moves from O10 to Si5.", "unstable_mode_per_cm": "50i", "that_mode_mostly_changes": ["Ge2–Si5", "Si5–H27"], "free_energy_at_25_C_kJ_per_mol": {"ωB97M-V": 157.1, "PBE0-D3(BJ)": 159.6, "r²SCAN-D4": 149.4, "LC-ωPBE-D3(BJ)": 173.0, "ωB97M-V in C-PCM": 163.0}, "energy_without_thermal_terms_by_ωB97M-V_kJ_per_mol": 86.0, "centre": "Ge2", "centre's_charge": 0.85, "centre's_neighbours": [{"atoms": "Ge2–Si5", "group": "SiH₃, which leaves", "length_ang": 3.551, "bond_order": 0.07, "charge": -0.22}, {"atoms": "Ge2–O1", "group": "OH", "length_ang": 1.799, "bond_order": 0.82, "charge": -0.89, "hydrogen_bonds_accepted": 0, "angle_from_the_leaving_atom": 85}, {"atoms": "Ge2–Si3", "group": "SiH₃", "length_ang": 2.41, "bond_order": 0.93, "charge": 0.41, "angle_from_the_leaving_atom": 72}, {"atoms": "Ge2–Si4", "group": "SiH₃", "length_ang": 2.405, "bond_order": 0.95, "charge": 0.44, "angle_from_the_leaving_atom": 84}, {"atoms": "Ge2–F6", "group": "F", "length_ang": 1.858, "bond_order": 0.52, "charge": -0.61, "hydrogen_bonds_accepted": 1, "angle_from_the_leaving_atom": 171}], "other_changing_bonds": [{"atoms": "Si5–H27", "length_ang": 2.207, "bond_order": 0.23}, {"atoms": "F7–H21", "length_ang": 1.303, "bond_order": 0.28}, {"atoms": "O10–H21", "length_ang": 1.087, "bond_order": 0.55}, {"atoms": "O10–H27", "length_ang": 1.043, "bond_order": 0.64}], "other_imaginary_modes_counted_as_real_per_cm": ["110i"]}, {"point": "the products' complex", "molecules": "GeSi₂H₇OF₂⁻ + SiH₄ + 3 H₂O", "free_energy_at_25_C_kJ_per_mol": {"ωB97M-V": 0.5, "PBE0-D3(BJ)": 29.7, "r²SCAN-D4": 6.5, "LC-ωPBE-D3(BJ)": 19.5, "ωB97M-V in C-PCM": -0.7}, "energy_without_thermal_terms_by_ωB97M-V_kJ_per_mol": -70.2, "centre": "Ge2", "centre's_charge": 0.92, "centre's_neighbours": [{"atoms": "Ge2–Si5", "group": "SiH₄, which leaves", "length_ang": 4.143, "bond_order": 0, "charge": 0.58}, {"atoms": "Ge2–O1", "group": "OH", "length_ang": 1.835, "bond_order": 0.71, "charge": -0.85, "hydrogen_bonds_accepted": 1}, {"atoms": "Ge2–Si3", "group": "SiH₃", "length_ang": 2.394, "bond_order": 0.94, "charge": 0.4}, {"atoms": "Ge2–Si4", "group": "SiH₃", "length_ang": 2.392, "bond_order": 0.94, "charge": 0.41}, {"atoms": "Ge2–F6", "group": "F", "length_ang": 1.954, "bond_order": 0.4, "charge": -0.63, "hydrogen_bonds_accepted": 1}, {"atoms": "Ge2–F7", "group": "F", "length_ang": 2.044, "bond_order": 0.33, "charge": -0.67, "hydrogen_bonds_accepted": 1}]}], "barrier": {"at_25_C_kJ_per_mol": {"ωB97M-V": 157.1, "PBE0-D3(BJ)": 159.6, "r²SCAN-D4": 149.4, "LC-ωPBE-D3(BJ)": 173.0, "ωB97M-V in C-PCM": 163.0}, "range_over_the_methods_kJ_per_mol": 23.6, "that_range_as_percent_of_ωB97M-V's_barrier": 15, "by_ωB97M-V_it_runs": "from the separate reactants to saddle 1", "its_parts_by_ωB97M-V_kJ_per_mol": {"energy_in_a_vacuum": 70.9, "the_continuum": 15.1, "zero_point_energy": 6.1, "thermal_enthalpy": -6.3, "minus_T_times_entropy": 71.3}, "the_same_rise_by_the_structures'_B3LYP-D4_kJ_per_mol": 174.1}, "rates": [{"celsius": 25, "barrier_by_ωB97M-V_kJ_per_mol": 157.1, "log10_of_the_rate_per_second_with_1_mol_per_L_of_etchant": {"ωB97M-V": -14.7, "PBE0-D3(BJ)": -15.2, "r²SCAN-D4": -13.4, "LC-ωPBE-D3(BJ)": -17.5, "ωB97M-V in C-PCM": -15.8}, "log10_of_the_dilute_rate_constant_from_the_separate_reactants_by_ωB97M-V_L_per_mol_s": -14.7}, {"celsius": 80, "barrier_by_ωB97M-V_kJ_per_mol": 169.3, "log10_of_the_rate_per_second_with_1_mol_per_L_of_etchant": {"ωB97M-V": -12.2, "PBE0-D3(BJ)": -12.5, "r²SCAN-D4": -11.0, "LC-ωPBE-D3(BJ)": -14.5, "ωB97M-V in C-PCM": -13.0}}], "net_reaction": {"about": "That bond's reaction with the neutral reagent, between separate molecules in the continuum with no explicit water, each at 1 mol/L but for water, which is pure. Against eight measured equilibria, ωB97M-V's net reactions are 28 kJ/mol (109%) too favourable for the four in which HF replaces a borate's OH, and 6 (47%) off on average for the rest. Against the NBS tables (Wagman et al., J. Phys. Chem. Ref. Data 11, Suppl. 2, 1982), ωB97M-V in SMD hydrates a lone HF 14 kJ/mol (43%) too weakly, and a water 4 kJ/mol (16%) too strongly, which by itself makes the side with HF too high.", "smiles": "F + [OH][Ge]([SiH3])([SiH3])[SiH3] >> [OH][Ge]([F])([SiH3])[SiH3] + [SiH4]", "free_energy_at_25_C_kJ_per_mol": {"ωB97M-V": -57.8, "PBE0-D3(BJ)": -38.2, "r²SCAN-D4": -54.2, "LC-ωPBE-D3(BJ)": -46.3, "CCSD(T)": -46.0, "ωB97M-V in C-PCM": -57.6}, "energy_without_thermal_terms_by_ωB97M-V_kJ_per_mol": -49.3}, "other_saddles_or_held_points": {"about": "These are the structures' own B3LYP-D4 energies, with no thermal terms, above the reactants' complex. None is on the paths above.", "list": [{"between": ["the reactants' complex", "an adduct"], "is_a_saddle": false, "energy_kJ_per_mol": 36.2, "changing_bonds_ang": ["Ge–F 3.37"]}, {"between": ["the products' complex", "an intermediate with the bond broken and a new group on the centre"], "is_a_saddle": true, "energy_kJ_per_mol": 135.8, "changing_bonds_ang": ["Si–H 1.99", "O–H 1.13"]}, {"between": ["an intermediate with the bond broken and a new group on the centre", "an adduct"], "is_a_saddle": true, "energy_kJ_per_mol": 165.1, "changing_bonds_ang": ["Ge–Si 3.16"]}, {"between": ["an intermediate with the bond broken and a new group on the centre", "a side reaction's product"], "is_a_saddle": true, "energy_kJ_per_mol": 165.6, "changing_bonds_ang": ["Ge–Si 3.48", "Ge–F 1.84", "Si–F 3.92"]}]}, "starts_in_the_search": 8574, "doubts": ["Some of these results are doubtful; see the notes after them."], "series": ["Ge–SiH₃, with OH or SiH₃ on the centre, in which what changes is the number of SiH₃ groups on the centre", "Ge(OH)–SiH₃, with SiH₃ or GeH₃ on the centre, in which what changes is the number of GeH₃ groups on the centre", "M(OH) with three M′H₃ groups, one of which leaves, in which what changes is the elements M and M′", "Ge(SiH₃)₂(OH)–SiH₃ with each etchant"], "structures_ang": {"the separate cluster": ["O 1.787 0.954 -0.810", "Ge 0.280 0.121 -0.129", "Si 0.754 -2.191 -0.544", "Si 0.159 0.656 2.212", "Si -1.613 0.937 -1.366", "H 1.730 1.917 -0.717", "H 2.006 -2.586 0.151", "H -0.370 -3.017 -0.034", "H 0.911 -2.425 -2.002", "H 1.381 0.179 2.909", "H 0.044 2.127 2.390", "H -1.032 0.000 2.812", "H -1.741 2.407 -1.185", "H -2.851 0.278 -0.875", "H -1.443 0.642 -2.812"], "the reactants' complex": ["O 0.313 0.137 -0.077", "Ge -0.225 -1.210 1.065", "Si 0.939 -3.105 0.172", "Si 0.490 -0.584 3.270", "Si -2.612 -1.349 0.840", "F 1.063 2.245 -3.241", "F 0.194 3.807 -1.814", "O -0.567 2.644 0.478", "O -0.632 0.126 -2.695", "O 2.608 0.752 -1.489", "H 2.162 1.296 -2.171", "H 2.404 -2.871 0.230", "H 0.535 -3.322 -1.241", "H 0.605 -4.314 0.967", "H -0.163 0.689 3.672", "H 1.964 -0.400 3.292", "H 0.116 -1.648 4.238", "H -3.224 -0.044 1.202", "H -2.969 -1.676 -0.565", "H -3.151 -2.403 1.737", "H 0.618 3.058 -2.515", "H -0.331 3.110 -0.360", "H -1.535 2.670 0.517", "H -0.074 0.863 -3.017", "H -0.352 0.037 -1.756", "H 1.861 0.459 -0.920", "H -0.038 1.029 0.182"], "saddle 1": ["O 0.060 1.559 1.548", "Ge 0.305 -0.214 1.728", "Si -0.610 -1.710 0.075", "Si 2.445 -0.476 2.793", "Si 2.250 0.065 -1.231", "F -0.901 -0.513 3.109", "F -2.004 1.974 -0.047", "O -3.308 0.332 1.683", "O -1.722 0.029 -3.647", "O -0.529 1.591 -1.887", "H -0.726 1.769 0.984", "H -1.414 -0.998 -0.940", "H 0.494 -2.470 -0.555", "H -1.487 -2.665 0.806", "H 2.241 -0.323 4.257", "H 2.985 -1.826 2.508", "H 3.375 0.571 2.309", "H 2.833 -0.764 -0.097", "H 3.408 1.039 -1.391", "H 2.585 -0.887 -2.369", "H -1.215 1.749 -1.059", "H -2.847 0.919 1.041", "H -2.616 0.067 2.313", "H -1.688 -0.881 -3.308", "H -1.255 -0.006 -4.498", "H -0.975 0.996 -2.568", "H 0.314 1.074 -1.556"], "the products' complex": ["O -0.768 0.230 1.989", "Ge -0.699 0.374 0.160", "Si 1.304 1.389 -0.669", "Si -2.733 -0.165 -0.977", "Si 0.550 -2.067 -2.945", "F -0.017 -1.457 0.121", "F -1.437 2.276 0.281", "O -1.863 2.797 2.809", "O 1.818 -0.104 2.970", "O 2.423 -2.042 0.984", "H -1.141 1.041 2.393", "H 1.773 2.388 0.326", "H 2.390 0.410 -0.920", "H 0.996 2.094 -1.940", "H -2.833 -1.608 -1.312", "H -3.877 0.208 -0.105", "H -2.813 0.625 -2.233", "H 0.802 -2.323 -4.388", "H -0.015 -0.702 -2.808", "H -0.416 -3.072 -2.444", "H 3.045 -1.694 0.328", "H -1.159 3.367 3.151", "H -1.734 2.790 1.828", "H 0.889 0.042 2.675", "H 2.152 -0.773 2.335", "H 1.531 -1.856 0.603", "H 1.832 -2.167 -2.212"]}, "notes_on_the_results": {"doubts": ["For saddle 1: a further imaginary mode of 110i cm⁻¹ remained, though it was pushed along that mode and relaxed again."]}, "run_times": ["search by a learned potential (OrbMol-v2) plus a model of solvation (27 atoms): 838 s on 32 vCPUs (AMD EPYC).", "convergence of saddles, with the descents to their ends, by B3LYP-D4 in C-PCM water, in PySCF, 6 runs (27 atoms): 641 to 2,451 s each on 8 vCPUs (AMD EPYC).", "relaxation of the lowest candidates by B3LYP-D4 in C-PCM water, in PySCF, 2 runs (27 atoms): 397 to 415 s each on 8 vCPUs (AMD EPYC, Intel Xeon).", "vibrations by B3LYP-D4 in C-PCM water, in PySCF, 3 runs (27 atoms): 511 to 577 s each on 32 vCPUs (AMD EPYC, Intel Xeon).", "search by a learned potential (OrbMol-v2) plus a model of solvation, 3 runs (12 to 15 atoms): 20 to 333 s each on 16 vCPUs (AMD EPYC).", "relaxation of the lowest candidates by B3LYP-D4 in C-PCM water, in PySCF, 5 runs (2 to 15 atoms): 12 to 122 s each on 4 vCPUs (AMD EPYC).", "vibrations by B3LYP-D4 in C-PCM water, in PySCF (15 atoms): 193 s on 16 vCPUs (AMD EPYC).", "vibrations by B3LYP-D4 in C-PCM water, in PySCF, 4 runs (2 to 12 atoms): 7 to 341 s each on 4 vCPUs (AMD EPYC).", "search by a learned potential (OrbMol-v2) plus a model of solvation, 2 runs (2 to 5 atoms): 11 to 16 s each on 4 vCPUs (AMD EPYC).", "def2-TZVPD single points in PySCF, in four functionals in SMD water, and in ωB97M-V also in C-PCM and a vacuum, 8 runs (2 to 27 atoms): 11 to 1,093 s each on 4 vCPUs (AMD EPYC, Intel Xeon)."]}